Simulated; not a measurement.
{"material": "Si₀.₆₈₇₅Ge₀.₃₁₂₅/Si₀.₈₇₅Ge₀.₀₆₂₅Sn₀.₀₆₂₅ on Si₀.₉₀₆₂₅Ge₀.₀₉₃₇₅(001)", "family": "junctions of silicon, germanium and tin", "design": {"substrate": "Si0.90625Ge0.09375", "face": "001", "first": "Si0.6875Ge0.3125", "second": "Si0.875Ge0.0625Sn0.0625"}, "junction": "Si₀.₆₈₇₅Ge₀.₃₁₂₅/Si₀.₈₇₅Ge₀.₀₆₂₅Sn₀.₀₆₂₅ on Si₀.₉₀₆₂₅Ge₀.₀₉₃₇₅(001)", "substrate": "Si0.90625Ge0.09375", "face": "001", "method": "VASP. Each layer is strained to the substrate's lattice and relaxed in r²SCAN+rVV10. Its band edges are HSE06's, plus the shift that spin–orbit coupling gives the valence edge in r²SCAN. A superlattice of the two, relaxed in r²SCAN, lines them up. An alloy's conduction edge is the centre of its lowest unfolded valley. Its valence edge comes from the centre of its cell's three top levels, split again by the standard three-band formula, with its parents' calculated splitting under this strain and the cell's own strength of spin–orbit coupling.", "check_against_measurements": {"summary": "Against 19 measured junctions on (001), the barrier for holes missed by 0.10 eV on average, which passed narrowly. Most were measured by only one laboratory each, 17 have pure silicon as one side, and only three differ in tin, by up to 10%. The four barriers for electrons all join silicon to alloys with at most 35% germanium, so those in germanium-rich or tin alloys are unchecked, as are junctions of germanium with its tin alloys, the (110) face and the gaps.", "properties": {"barrier for holes": {"bar": "met", "least_change_taken_as_resolved": "0.2 eV"}, "barrier for electrons": {"bar": "missed, with only four measured junctions against the six needed, though those were 0.05 eV off on average", "least_change_taken_as_resolved": "0.2 eV"}}}, "limits": "The atoms are at rest and the interfaces abrupt. Each layer is taken as coherent and uniform, whether or not it could be grown so. This method's gaps are mostly too small, by up to about 0.3 eV in cubic III–V compounds, 0.5 in cubic II–VI ones and 0.9 in ZnO, so it can close a narrow gap that is really open. Against the centre of the top levels in cells of 256 atoms, in r²SCAN without spin–orbit coupling, an alloy's valence edge was mostly within 0.04 eV, but up to 0.12 too low in alloys of very unlike anions, whose highest, partly localised level lay up to 0.18 above it. The small cell also mixes the valleys, so the conduction edge can lie 0.3 eV above the cell's lowest level, and is then uncertain by about 0.1.", "definition": "A barrier is the step in energy that a carrier meets in passing from the first layer into the second, as the mean of the superlattice's two interfaces. For electrons it is the second layer's conduction edge less the first's, and for holes the first layer's valence edge less the second's.", "barriers_eV": {"HSE06": {"electrons": -0.102, "holes": 0.033}, "HSE06 with spin–orbit coupling": {"electrons": -0.102, "holes": 0.029}}, "alignment_as_calculated": "of type II, with electrons in the second layer and holes in the first, whose edges lie 0.84 eV apart, though its smaller barrier is near enough to zero for the method's error to change the type", "first_layer": {"material": "Si0.6875Ge0.3125", "cell": "one special quasirandom structure of 32 atoms", "unstrained_a_by_Vegards_law_A": 5.5, "mean_strain_in_plane_percent": -0.87, "strain_along_growth_axis_percent": 0.41, "mean_tensile_stress_in_plane_GPa": -1.3, "mean_bond_lengths_A": {"Ge–Ge": 2.421, "Si–Ge": 2.385, "Si–Si": 2.349}, "band_gap_eV": {"HSE06": 0.985, "HSE06 with spin–orbit coupling": 0.94}, "HSE06_valleys_above_conduction_edge_eV": {"Δ": [0.0, 0.0, 0.09], "X": [0.11, 0.11, 0.19], "L": [0.76, 0.77, 0.77, 0.76], "Γ": [2.11]}, "splitting_of_top_two_valence_bands_from_its_parents_under_this_strain_eV": 0.054, "small_cells_own_highest_level_above_the_valence_edge_eV": -0.001, "structure_before_relaxing": {"cell_A": [[7.71, 0.0, 0.0], [0.0, 7.71, 0.0], [0.0, 0.0, 11.091]], "symbols": ["Si", "Si", "Ge", "Si", "Ge", "Si", "Si", "Si", "Si", "Si", "Si", "Si", "Si", "Ge", "Si", "Si", "Ge", "Si", "Ge", "Si", "Si", "Si", "Si", "Si", "Si", "Ge", "Ge", "Ge", "Ge", "Ge", "Si", "Si"], "positions_A": [[0.0, 0.0, 0.693], [1.928, 0.0, 2.08], [1.928, 1.928, 3.466], [0.0, 1.928, 4.852], [0.0, 0.0, 6.239], [1.928, 0.0, 7.625], [1.928, 1.928, 9.011], [0.0, 1.928, 10.398], [0.0, 3.855, 0.693], [1.928, 3.855, 2.08], [1.928, 5.783, 3.466], [0.0, 5.783, 4.852], [0.0, 3.855, 6.239], [1.928, 3.855, 7.625], [1.928, 5.783, 9.011], [0.0, 5.783, 10.398], [3.855, 0.0, 0.693], [5.783, 0.0, 2.08], [5.783, 1.928, 3.466], [3.855, 1.928, 4.852], [3.855, 0.0, 6.239], [5.783, 0.0, 7.625], [5.783, 1.928, 9.011], [3.855, 1.928, 10.398], [3.855, 3.855, 0.693], [5.783, 3.855, 2.08], [5.783, 5.783, 3.466], [3.855, 5.783, 4.852], [3.855, 3.855, 6.239], [5.783, 3.855, 7.625], [5.783, 5.783, 9.011], [3.855, 5.783, 10.398]]}, "structure_after_relaxing": {"cell_A": [[7.71, 0.0, 0.0], [0.0, 7.71, 0.0], [0.0, 0.0, 11.046]], "symbols": ["Si", "Si", "Ge", "Si", "Ge", "Si", "Si", "Si", "Si", "Si", "Si", "Si", "Si", "Ge", "Si", "Si", "Ge", "Si", "Ge", "Si", "Si", "Si", "Si", "Si", "Si", "Ge", "Ge", "Ge", "Ge", "Ge", "Si", "Si"], "positions_A": [[0.004, 0.001, 0.681], [1.896, -0.02, 2.062], [1.924, 1.927, 3.441], [0.005, 1.943, 4.852], [0.007, -0.003, 6.236], [1.947, 0.004, 7.63], [1.921, 1.903, 8.999], [0.007, 1.914, 10.36], [0.027, 3.855, 0.649], [1.926, 3.874, 2.039], [1.899, 5.782, 3.419], [0.029, 5.767, 4.832], [0.005, 3.858, 6.188], [1.895, 3.852, 7.625], [1.924, 5.808, 8.994], [0.003, 5.797, 10.355], [3.851, -0.004, 0.687], [5.814, 0.004, 2.042], [5.787, 1.901, 3.464], [3.85, 1.892, 4.848], [3.848, 0.021, 6.257], [5.763, 0.001, 7.626], [5.789, 1.908, 9.005], [3.848, 1.944, 10.341], [3.826, 3.858, 0.653], [5.781, 3.85, 2.018], [5.813, 5.807, 3.44], [3.826, 5.821, 4.825], [3.853, 3.834, 6.207], [5.817, 3.856, 7.619], [5.786, 5.804, 8.999], [3.852, 5.766, 10.335]]}}, "second_layer": {"material": "Si0.875Ge0.0625Sn0.0625", "cell": "one special quasirandom structure of 32 atoms", "unstrained_a_by_Vegards_law_A": 5.514, "mean_strain_in_plane_percent": -1.12, "strain_along_growth_axis_percent": 0.72, "mean_tensile_stress_in_plane_GPa": -1.9, "mean_bond_lengths_A": {"Ge–Sn": 2.556, "Si–Ge": 2.388, "Si–Si": 2.351, "Si–Sn": 2.522}, "band_gap_eV": {"HSE06": 0.916, "HSE06 with spin–orbit coupling": 0.867}, "HSE06_valleys_above_conduction_edge_eV": {"Δ": [0.0, 0.0, 0.12], "X": [0.1, 0.05, 0.19], "L": [0.97, 0.97, 0.97, 0.94], "Γ": [2.02]}, "splitting_of_top_two_valence_bands_from_its_parents_under_this_strain_eV": 0.064, "small_cells_own_highest_level_above_the_valence_edge_eV": 0.027, "structure_before_relaxing": {"cell_A": [[7.71, 0.0, 0.0], [0.0, 7.71, 0.0], [0.0, 0.0, 11.146]], "symbols": ["Si", "Si", "Si", "Si", "Si", "Si", "Si", "Si", "Si", "Si", "Si", "Si", "Si", "Si", "Si", "Si", "Si", "Si", "Si", "Si", "Si", "Si", "Si", "Ge", "Si", "Sn", "Si", "Si", "Si", "Ge", "Sn", "Si"], "positions_A": [[0.0, 0.0, 0.697], [1.928, 0.0, 2.09], [1.928, 1.928, 3.483], [0.0, 1.928, 4.876], [0.0, 0.0, 6.27], [1.928, 0.0, 7.663], [1.928, 1.928, 9.056], [0.0, 1.928, 10.449], [0.0, 3.855, 0.697], [1.928, 3.855, 2.09], [1.928, 5.783, 3.483], [0.0, 5.783, 4.876], [0.0, 3.855, 6.27], [1.928, 3.855, 7.663], [1.928, 5.783, 9.056], [0.0, 5.783, 10.449], [3.855, 0.0, 0.697], [5.783, 0.0, 2.09], [5.783, 1.928, 3.483], [3.855, 1.928, 4.876], [3.855, 0.0, 6.27], [5.783, 0.0, 7.663], [5.783, 1.928, 9.056], [3.855, 1.928, 10.449], [3.855, 3.855, 0.697], [5.783, 3.855, 2.09], [5.783, 5.783, 3.483], [3.855, 5.783, 4.876], [3.855, 3.855, 6.27], [5.783, 3.855, 7.663], [5.783, 5.783, 9.056], [3.855, 5.783, 10.449]]}, "structure_after_relaxing": {"cell_A": [[7.71, 0.0, 0.0], [0.0, 7.71, 0.0], [0.0, 0.0, 11.107]], "symbols": ["Si", "Si", "Si", "Si", "Si", "Si", "Si", "Si", "Si", "Si", "Si", "Si", "Si", "Si", "Si", "Si", "Si", "Si", "Si", "Si", "Si", "Si", "Si", "Ge", "Si", "Sn", "Si", "Si", "Si", "Ge", "Sn", "Si"], "positions_A": [[0.024, 0.018, 0.731], [1.923, 0.017, 2.116], [1.927, 1.922, 3.465], [0.042, 1.908, 4.856], [0.041, 0.016, 6.242], [1.925, -0.001, 7.634], [1.904, 1.909, 8.975], [0.024, 1.901, 10.382], [0.135, 3.83, 0.62], [1.923, 3.836, 2.109], [1.924, 5.788, 3.467], [0.024, 5.807, 4.88], [0.044, 3.844, 6.197], [1.924, 3.858, 7.631], [1.926, 5.804, 9.002], [0.139, 5.804, 10.491], [3.831, -0.004, 0.753], [5.786, -0.002, 2.1], [5.783, 1.818, 3.57], [3.813, 1.908, 4.856], [3.816, 0.02, 6.247], [5.787, 0.104, 7.531], [5.808, 1.902, 9.01], [3.834, 1.9, 10.383], [3.721, 3.855, 0.644], [5.788, 3.862, 2.085], [5.786, 5.896, 3.577], [3.831, 5.806, 4.88], [3.812, 3.84, 6.202], [5.786, 3.749, 7.53], [5.781, 5.803, 9.051], [3.713, 5.806, 10.493]]}}, "superlattice_before_relaxing": {"cell_A": [[7.71, 0.0, 0.0], [0.0, 7.71, 0.0], [0.0, 0.0, 33.229]], "symbols": ["Si", "Si", "Ge", "Si", "Ge", "Si", "Si", "Si", "Si", "Si", "Si", "Si", "Si", "Ge", "Si", "Si", "Ge", "Si", "Ge", "Si", "Si", "Si", "Si", "Si", "Si", "Ge", "Ge", "Ge", "Ge", "Ge", "Si", "Si", "Si", "Si", "Ge", "Si", "Si", "Si", "Si", "Si", "Ge", "Si", "Ge", "Si", "Si", "Ge", "Ge", "Ge", "Si", "Si", "Si", "Si", "Si", "Si", "Si", "Si", "Si", "Si", "Si", "Si", "Si", "Si", "Si", "Si", "Si", "Si", "Si", "Si", "Si", "Si", "Si", "Ge", "Si", "Sn", "Si", "Si", "Si", "Ge", "Sn", "Si", "Si", "Si", "Si", "Si", "Si", "Si", "Si", "Si", "Si", "Si", "Si", "Si", "Si", "Sn", "Si", "Si"], "positions_A": [[0.004, 0.001, 0.681], [1.896, 7.69, 2.062], [1.924, 1.927, 3.441], [0.005, 1.943, 4.852], [0.007, 7.707, 6.236], [1.947, 0.004, 7.63], [1.921, 1.903, 8.999], [0.007, 1.914, 10.36], [0.027, 3.855, 0.649], [1.926, 3.874, 2.039], [1.899, 5.782, 3.419], [0.029, 5.767, 4.832], [0.005, 3.858, 6.188], [1.895, 3.852, 7.625], [1.924, 5.808, 8.994], [0.003, 5.797, 10.355], [3.851, 7.706, 0.687], [5.814, 0.004, 2.042], [5.787, 1.901, 3.464], [3.85, 1.892, 4.848], [3.848, 0.021, 6.257], [5.763, 0.001, 7.626], [5.789, 1.908, 9.005], [3.848, 1.944, 10.341], [3.826, 3.858, 0.653], [5.781, 3.85, 2.018], [5.813, 5.807, 3.44], [3.826, 5.821, 4.825], [3.853, 3.834, 6.207], [5.817, 3.856, 7.619], [5.786, 5.804, 8.999], [3.852, 5.766, 10.335], [0.004, 0.001, 11.726], [1.896, 7.69, 13.107], [1.924, 1.927, 14.487], [0.005, 1.943, 15.898], [0.027, 3.855, 11.695], [1.926, 3.874, 13.085], [1.899, 5.782, 14.465], [0.029, 5.767, 15.877], [3.851, 7.706, 11.732], [5.814, 0.004, 13.087], [5.787, 1.901, 14.51], [3.85, 1.892, 15.893], [3.826, 3.858, 11.699], [5.781, 3.85, 13.063], [5.813, 5.807, 14.486], [3.826, 5.821, 15.871], [0.024, 0.018, 17.299], [1.923, 0.017, 18.684], [1.927, 1.922, 20.034], [0.042, 1.908, 21.425], [0.041, 0.016, 22.81], [1.925, 7.71, 24.202], [1.904, 1.909, 25.544], [0.024, 1.901, 26.951], [0.135, 3.83, 17.189], [1.923, 3.836, 18.678], [1.924, 5.788, 20.036], [0.024, 5.807, 21.448], [0.044, 3.844, 22.765], [1.924, 3.858, 24.2], [1.926, 5.804, 25.571], [0.139, 5.804, 27.059], [3.831, 7.707, 17.321], [5.786, 7.708, 18.669], [5.783, 1.818, 20.138], [3.813, 1.908, 21.424], [3.816, 0.02, 22.815], [5.787, 0.104, 24.099], [5.808, 1.902, 25.578], [3.834, 1.9, 26.952], [3.721, 3.855, 17.212], [5.788, 3.862, 18.653], [5.786, 5.896, 20.146], [3.831, 5.806, 21.449], [3.812, 3.84, 22.771], [5.786, 3.749, 24.098], [5.781, 5.803, 25.62], [3.713, 5.806, 27.061], [0.024, 0.018, 28.406], [1.923, 0.017, 29.791], [1.927, 1.922, 31.141], [0.042, 1.908, 32.531], [0.135, 3.83, 28.296], [1.923, 3.836, 29.784], [1.924, 5.788, 31.143], [0.024, 5.807, 32.555], [3.831, 7.707, 28.428], [5.786, 7.708, 29.776], [5.783, 1.818, 31.245], [3.813, 1.908, 32.531], [3.721, 3.855, 28.319], [5.788, 3.862, 29.76], [5.786, 5.896, 31.253], [3.831, 5.806, 32.555]]}, "superlattice_after_relaxing": {"cell_A": [[7.71, 0.0, 0.0], [0.0, 7.71, 0.0], [0.0, 0.0, 33.229]], "symbols": ["Si", "Si", "Ge", "Si", "Ge", "Si", "Si", "Si", "Si", "Si", "Si", "Si", "Si", "Ge", "Si", "Si", "Ge", "Si", "Ge", "Si", "Si", "Si", "Si", "Si", "Si", "Ge", "Ge", "Ge", "Ge", "Ge", "Si", "Si", "Si", "Si", "Ge", "Si", "Si", "Si", "Si", "Si", "Ge", "Si", "Ge", "Si", "Si", "Ge", "Ge", "Ge", "Si", "Si", "Si", "Si", "Si", "Si", "Si", "Si", "Si", "Si", "Si", "Si", "Si", "Si", "Si", "Si", "Si", "Si", "Si", "Si", "Si", "Si", "Si", "Ge", "Si", "Sn", "Si", "Si", "Si", "Ge", "Sn", "Si", "Si", "Si", "Si", "Si", "Si", "Si", "Si", "Si", "Si", "Si", "Si", "Si", "Si", "Sn", "Si", "Si"], "positions_A": [[0.032, -0.001, 0.692], [1.892, 7.69, 2.099], [1.924, 1.937, 3.452], [0.001, 1.947, 4.855], [0.007, 7.708, 6.239], [1.948, 0.004, 7.637], [1.92, 1.903, 9.009], [0.002, 1.915, 10.366], [0.025, 3.855, 0.642], [1.928, 3.875, 2.031], [1.898, 5.772, 3.431], [0.026, 5.763, 4.838], [0.002, 3.857, 6.195], [1.894, 3.852, 7.633], [1.924, 5.809, 9.004], [-0.002, 5.798, 10.363], [3.821, 7.7, 0.709], [5.815, -0.0, 2.028], [5.786, 1.899, 3.456], [3.854, 1.894, 4.852], [3.848, 0.022, 6.261], [5.763, 0.001, 7.631], [5.789, 1.91, 9.008], [3.851, 1.948, 10.347], [3.827, 3.863, 0.634], [5.779, 3.853, 2.009], [5.814, 5.809, 3.438], [3.828, 5.82, 4.83], [3.855, 3.834, 6.214], [5.817, 3.856, 7.625], [5.785, 5.802, 9.003], [3.855, 5.763, 10.343], [-0.009, 0.002, 11.732], [1.901, 7.691, 13.076], [1.922, 1.901, 14.473], [0.029, 1.908, 15.917], [0.026, 3.855, 11.701], [1.92, 3.874, 13.098], [1.898, 5.808, 14.447], [0.051, 5.806, 15.887], [3.864, 7.708, 11.73], [5.809, 0.007, 13.116], [5.787, 1.91, 14.546], [3.826, 1.904, 15.909], [3.826, 3.858, 11.715], [5.787, 3.85, 13.08], [5.814, 5.802, 14.513], [3.805, 5.813, 15.877], [0.008, -0.007, 17.298], [1.925, -0.007, 18.664], [1.924, 1.923, 19.998], [0.053, 1.908, 21.417], [0.044, 0.016, 22.805], [1.926, 7.709, 24.198], [1.905, 1.908, 25.537], [0.024, 1.898, 26.939], [0.122, 3.865, 17.193], [1.927, 3.863, 18.659], [1.932, 5.79, 20.041], [0.026, 5.806, 21.445], [0.048, 3.843, 22.76], [1.924, 3.858, 24.196], [1.927, 5.804, 25.567], [0.141, 5.805, 27.055], [3.849, 7.729, 17.318], [5.787, 7.71, 18.683], [5.788, 1.817, 20.149], [3.804, 1.907, 21.41], [3.813, 0.024, 22.81], [5.787, 0.105, 24.091], [5.808, 1.9, 25.57], [3.834, 1.899, 26.944], [3.736, 3.841, 17.202], [5.785, 3.859, 18.668], [5.781, 5.897, 20.153], [3.831, 5.807, 21.456], [3.808, 3.835, 22.765], [5.786, 3.747, 24.09], [5.779, 5.803, 25.615], [3.711, 5.804, 27.06], [0.026, 0.022, 28.399], [1.922, 0.026, 29.792], [1.924, 1.923, 31.165], [0.021, 1.905, 32.548], [0.137, 3.825, 28.282], [1.917, 3.824, 29.779], [1.917, 5.783, 31.117], [0.028, 5.804, 32.539], [3.828, 7.709, 28.424], [5.787, 7.709, 29.764], [5.784, 1.817, 31.234], [3.834, 1.923, 32.536], [3.717, 3.85, 28.315], [5.792, 3.858, 29.745], [5.793, 5.895, 31.232], [3.828, 5.785, 32.506]]}, "run_times": ["r²SCAN+rVV10 relaxation of a strained layer in VASP, 2 runs (32 atoms): 966 to 984 s each on 16 vCPUs (AMD EPYC).", "r²SCAN and HSE06 levels of a strained layer in VASP, 2 runs (32 atoms): 657 to 1,665 s each on 16 vCPUs (AMD EPYC).", "r²SCAN levels of a strained layer, without and with spin–orbit coupling, in VASP, 2 runs (32 atoms): 363 to 391 s each on 16 vCPUs (AMD EPYC).", "r²SCAN relaxation of the superlattice in VASP (96 atoms): 621 s on 60 vCPUs (AMD EPYC)."]}